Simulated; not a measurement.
{"material": "amorphous Al₅₇Si₂₃Y₂₀ oxide", "family": "amorphous high-κ oxides", "design": {"base": "Al", "second": "Y", "second_percent": 20, "third": "Si", "third_percent": 23, "fourth": null, "fourth_percent": 0, "nitrogen": 0}, "nominal_atomic_percent": {"Al": 21.8, "O": 61.76, "Si": 8.8, "Y": 7.65}, "method": "One cell of this glass, which learned potentials quenched from the melt and DFT then relaxed. One cell's values scatter about the glass's. Springs kept the hot anions from pairing. So fast a quench leaves more disorder than a real glass has, and the composition may really crystallise or unmix. VASP then calculated the cells in r²SCAN+rVV10 at one k-point, without spin. A cell counts as relaxed if no force is over 0.15 eV/Å. A learned potential proposes how the ions follow a strain or a field, and directions in which it slides are pinned. That can leave one cell's modulus a fifth too high. The moduli are Voigt's averages, an upper bound. Neighbours are counted within 1.32 times the cation's usual distance to its three nearest anions, and their means are over the cations. The mean bond length averages each kind of bond's median. The formation energy is from the elements' crystals and molecules, whose runs had their own cutoff and k-meshes, with no correction. The electrons' responses are plain r²SCAN's. The spectrum is of independent electrons on a finer mesh, with the empty bands raised by HSE06's shift. Tauc's line is fitted where α is 30,000 to 200,000 per cm, and no gap is given where it ends well below the cells' lowest transitions. The index is at 633 nm, from ε∞ in a finite field, with that spectrum's dispersion.", "check_against_measurements": {"summary": "Against measurements on dense films and bulk glasses of oxides and oxynitrides, this method's mean error, and its root-mean-square error in a change, were: density 1% low and 5% (45 cases); Young's modulus 18% low and 21% (29 cases); index 1% high and 3% (34 cases); dielectric constant κ 3% low and 37% (76 cases); Tauc gap 13% low and 23% (31 cases, and 1 with no value). Over amorphous materials of all sorts, they were 1% high and 2% for 50 bond lengths, and 1% high and 13% for 53 coordination numbers. No formation energy or thermal conductivity was compared.", "properties": {"density": {"bar": "met", "least_change_taken_as_resolved": "12%"}, "Young's modulus": {"bar": "missed, with an error in a change of 21% (23% among films), against a bar of 11% and 64% for predicting no change", "least_change_taken_as_resolved": "26%"}, "refractive index": {"bar": "missed, with an error in a change of 4.1% among films, against a bar of 3.5% and 19% for predicting no change", "least_change_taken_as_resolved": "7%"}, "dielectric constant κ": {"bar": "missed, with an error in a change of 37% (45% among films), against a bar of 15% and 90% for predicting no change", "least_change_taken_as_resolved": "57%"}, "Tauc gap": {"bar": "missed, with an error in a change of 23%, against a bar of 9% and 39% for predicting no change", "least_change_taken_as_resolved": "26%"}, "mean bond length": {"bar": "missed, with an error in a change of 2.7% among films, against a bar of 2% and 22% for predicting no change", "least_change_taken_as_resolved": "4%"}, "mean coordination number": {"bar": "missed, with an error in a change of 13% (15% among films), against a bar of 10% and 69% for predicting no change", "least_change_taken_as_resolved": "17%"}}}, "atoms_in_the_cell": {"Al": 22, "O": 63, "Si": 9, "Y": 8}, "density_g_per_cm3": 3.565, "youngs_modulus_gpa": 123.898, "mean_coordination": 4.744, "mean_bond_length_angstrom": 1.921, "formation_energy_ev_per_atom": -3.281, "bulk_modulus_gpa": 101.757, "shear_modulus_gpa": 47.761, "failures": [], "structure_from_the_learned_potential": {"cubic_cell_side_angstrom": 10.617, "positions_angstrom": {"Al": [[0.366, 10.24, 7.822], [1.716, 8.962, 10.157], [5.911, 3.695, 8.555], [1.928, 7.207, 6.379], [1.303, 9.808, 2.447], [3.737, 5.032, 2.486], [6.112, 10.533, 2.194], [8.173, 6.542, 1.006], [7.927, 9.398, 7.467], [0.281, 2.175, 2.537], [6.041, 5.551, 4.826], [8.708, 9.551, 1.935], [9.513, 8.613, 9.896], [3.324, 9.392, 4.733], [2.009, 7.254, 2.517], [3.384, 2.285, 7.442], [3.474, 9.442, 7.733], [4.021, 0.507, 9.821], [3.25, 4.604, 9.656], [4.519, 6.335, 7.317], [7.356, 0.393, 10.036], [5.965, 0.814, 7.252]], "O": [[8.534, 7.809, 2.158], [7.081, 4.073, 4.929], [1.778, 2.288, 6.424], [3.459, 9.46, 10.086], [4.81, 8.896, 4.012], [5.742, 8.843, 1.652], [6.38, 6.91, 3.677], [4.722, 5.034, 8.622], [5.194, 2.181, 8.174], [7.437, 0.349, 8.123], [0.469, 3.907, 2.694], [10.192, 9.98, 2.803], [0.63, 7.155, 5.197], [4.062, 6.909, 2.207], [7.336, 3.916, 7.552], [9.536, 5.703, 3.922], [10.125, 5.106, 8.934], [4.689, 4.814, 4.005], [6.03, 6.161, 6.451], [0.443, 6.58, 1.985], [3.377, 3.077, 2.773], [6.294, 3.793, 2.078], [4.181, 7.747, 8.287], [8.277, 9.604, 0.186], [2.841, 8.67, 6.222], [4.711, 0.884, 2.751], [4.213, 4.666, 0.671], [6.426, 6.17, 0.712], [2.545, 3.439, 8.553], [3.193, 5.951, 6.226], [0.275, 1.255, 8.651], [0.591, 1.661, 4.224], [1.687, 9.282, 8.369], [9.151, 2.584, 6.187], [3.201, 0.696, 8.256], [9.542, 9.272, 8.234], [1.848, 8.624, 1.272], [3.701, 1.71, 0.418], [0.386, 0.048, 6.114], [2.101, 8.741, 3.628], [0.17, 2.106, 0.729], [6.733, 1.741, 5.831], [7.555, 10.118, 3.189], [8.981, 5.037, 1.488], [8.928, 6.443, 6.177], [5.674, 10.475, 9.818], [1.15, 6.618, 7.769], [0.165, 10.124, 10.492], [9.11, 1.97, 2.878], [8.564, 7.09, 10.031], [7.028, 8.116, 8.247], [1.97, 0.851, 2.226], [4.967, 10.104, 6.875], [4.118, 2.977, 5.908], [1.957, 5.629, 10.099], [6.892, 1.033, 1.084], [2.334, 5.648, 3.32], [2.867, 0.449, 4.932], [8.776, 1.509, 10.048], [6.607, 3.839, 10.155], [0.402, 7.645, 9.977], [8.283, 9.483, 5.759], [0.432, 4.615, 5.909]], "Si": [[3.41, 1.617, 1.99], [1.477, 1.05, 5.411], [5.219, 7.852, 2.871], [10.353, 1.082, 10.192], [10.257, 5.909, 5.391], [5.877, 4.631, 0.773], [0.714, 6.205, 9.233], [10.299, 5.281, 2.485], [7.644, 3.115, 6.139]], "Y": [[2.493, 4.26, 5.013], [0.255, 3.337, 7.726], [8.306, 7.854, 4.359], [8.205, 2.824, 1.196], [5.327, 2.681, 4.134], [5.479, 8.313, 9.965], [9.117, 0.696, 4.665], [8.0, 6.162, 8.078]]}}, "structure_relaxed_by_dft": {"cubic_cell_side_angstrom": 10.611, "positions_angstrom": {"Al": [[0.369, 10.225, 7.804], [1.719, 8.956, 10.15], [5.908, 3.696, 8.549], [1.917, 7.209, 6.386], [1.303, 9.793, 2.442], [3.726, 5.013, 2.488], [6.106, 10.533, 2.186], [8.159, 6.549, 1.012], [7.923, 9.391, 7.461], [0.286, 2.177, 2.527], [6.041, 5.544, 4.817], [8.705, 9.554, 1.934], [9.51, 8.61, 9.89], [3.317, 9.39, 4.728], [2.014, 7.246, 2.511], [3.383, 2.281, 7.444], [3.481, 9.438, 7.714], [4.023, 0.5, 9.816], [3.25, 4.595, 9.664], [4.513, 6.334, 7.314], [7.354, 0.397, 10.028], [5.969, 0.816, 7.24]], "O": [[8.518, 7.814, 2.163], [7.085, 4.075, 4.925], [1.777, 2.289, 6.428], [3.456, 9.456, 10.096], [4.797, 8.879, 4.012], [5.738, 8.841, 1.653], [6.375, 6.899, 3.667], [4.719, 5.037, 8.624], [5.198, 2.178, 8.168], [7.435, 0.347, 8.121], [0.463, 3.907, 2.675], [10.19, 9.973, 2.799], [0.604, 7.171, 5.223], [4.054, 6.896, 2.204], [7.338, 3.908, 7.551], [9.529, 5.703, 3.921], [10.116, 5.098, 8.94], [4.688, 4.803, 4.004], [6.019, 6.146, 6.446], [0.442, 6.584, 1.983], [3.365, 3.076, 2.77], [6.291, 3.79, 2.08], [4.176, 7.747, 8.285], [8.283, 9.609, 0.186], [2.832, 8.669, 6.215], [4.704, 0.883, 2.745], [4.212, 4.655, 0.676], [6.415, 6.178, 0.712], [2.55, 3.438, 8.554], [3.188, 5.959, 6.22], [0.275, 1.243, 8.63], [0.598, 1.681, 4.216], [1.693, 9.273, 8.361], [9.161, 2.587, 6.181], [3.206, 0.687, 8.248], [9.538, 9.262, 8.225], [1.852, 8.612, 1.268], [3.696, 1.712, 0.41], [0.386, 0.051, 6.101], [2.095, 8.73, 3.628], [0.194, 2.101, 0.718], [6.744, 1.741, 5.826], [7.547, 10.122, 3.183], [8.963, 5.043, 1.488], [8.905, 6.43, 6.185], [5.673, 10.468, 9.815], [1.177, 6.592, 7.785], [0.171, 10.115, 10.479], [9.108, 1.956, 2.861], [8.558, 7.093, 10.034], [7.025, 8.11, 8.24], [1.967, 0.842, 2.224], [4.969, 10.101, 6.858], [4.12, 2.968, 5.912], [1.958, 5.618, 10.124], [6.884, 1.041, 1.075], [2.326, 5.643, 3.326], [2.869, 0.454, 4.924], [8.779, 1.509, 10.039], [6.612, 3.857, 10.144], [0.4, 7.64, 9.968], [8.277, 9.485, 5.755], [0.431, 4.616, 5.908]], "Si": [[3.403, 1.617, 1.986], [1.477, 1.06, 5.402], [5.213, 7.841, 2.867], [10.358, 1.079, 10.177], [10.24, 5.907, 5.395], [5.876, 4.633, 0.776], [0.718, 6.192, 9.248], [10.288, 5.284, 2.479], [7.651, 3.121, 6.134]], "Y": [[2.491, 4.254, 5.017], [0.246, 3.335, 7.72], [8.304, 7.861, 4.362], [8.2, 2.83, 1.191], [5.322, 2.67, 4.139], [5.474, 8.303, 9.964], [9.109, 0.707, 4.662], [7.989, 6.152, 8.094]]}}, "run_times": ["melt and quench on the learned potential PET-MAD-S 1.6 (with VASP's single points, to correct its pressure), 6 runs (102 atoms): 3,258 to 7,300 s each on 4 vCPUs (AMD EPYC, Intel Xeon).", "r²SCAN+rVV10 relaxation in VASP, 6 runs (102 atoms): 217 to 448 s each on 16 vCPUs (AMD EPYC, Intel Xeon).", "r²SCAN response to a field in VASP, 4 runs (102 atoms): 599 to 2,600 s each on 16 vCPUs (AMD EPYC, Intel Xeon).", "r²SCAN+rVV10 force constants in VASP, 4 runs (102 atoms): 363 to 792 s each on 16 vCPUs (AMD EPYC, Intel Xeon).", "r²SCAN+rVV10 elastic constants in VASP, 6 runs (102 atoms): 935 to 3,089 s each on 16 vCPUs (AMD EPYC, Intel Xeon).", "HSE06 levels in VASP, 4 runs (102 atoms): 188 to 317 s each on 16 vCPUs (AMD EPYC).", "r²SCAN optical spectrum in VASP, 4 runs (102 atoms): 356 to 811 s each on 16 vCPUs (AMD EPYC, Intel Xeon).", "r²SCAN response to a field in VASP (again, by damped steps, as the Born charges had missed their sum rule) (102 atoms): 2,146 s on 16 vCPUs (AMD EPYC)."]}